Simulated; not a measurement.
{"title": "The resistivity that dilute B adds to MoSi2", "method": "Plane-wave PAW DFT in our DFT code, at 570 eV with a Fermi–Dirac smearing of 0.1 eV. In a small cell of 81 sites, r²SCAN relaxed each defect from one or more shaken starts with no symmetry, and the lowest end was searched for lower electronic and magnetic states in each functional but LAK, which is run without spin, and only where r²SCAN finds no moment. A moment that gains under 0.01 eV is dropped. That form, and up to two within 0.2 eV of it, were then relaxed with their symmetry held in a large cell of 225 sites at the crystal's own lattice, which chose between them. The resistivity is that of a lone defect in the infinite metal, to all orders in the large cell's self-consistent potential (on 3×3×3 k-points), and is averaged over its equivalent sites and orientations. One at.% is one defect for each 100 of the crystal's atoms. At the Mo site, a separate search in that small cell began with the guest in holes beside the empty site, or in the place of an unlike neighbour that had moved onto it. A few of its lowest new ends were further starts, and were ranked in the large cell too. One is taken if it's lower by about 0.02 eV or more. At the Mo site, a lower form of another sort, with the guest well off that site or a host atom off its own, is given separately, as a pair. Its gain is from the final runs, while the energies of the next lowest ends are the relaxations', so the two can differ. PBEsol, RPBE and LAK take the same structure, scaled to their own volume of the crystal. It's the cold, dilute limit, with no phonons, clusters or Kondo effect, and with no spin–orbit coupling unless that is named.", "our tests": "In our r²SCAN tests on about ten symmetric defects in six good metals, a denser mesh or a smearing of 0.04 eV changed the resistivity by at most 2%, and a cell of half the size by at most 4% (or 5% for one very weak scatterer). On 28 impurities' places, about twice as many fresh starts of the same kinds found nothing lower by more than about 0.01 eV, but other kinds of start often did. The functionals' spread is no bound on the error. Every guest between the sites also had a separate search, which began with it in a host atom's place. That found a lower form for about one in twelve, all in compounds, and their records give that form or tell of it. About half of all the guests between the sites also had a wider search in VASP, which led to a form lower than ours for about 4% of them, so some of the rest probably have one too. Where H, B, C, N, O, F, P, S, Cl or Ar stands for a host atom, it was also searched from farther off that site. That found a lower form or pair at about one site in five, as their records say. Other guests had that search only in a few roomy hosts. About 600 of the searched sites also had a wider search in VASP, which led to a still lower form or pair at about 4% of them, so some of the rest probably have one too.", "lab check": "This method passed its lab check on elemental metals. The main method differed from the measured residual resistivities of 67 solutes and vacancies, in 12 elemental metals, by 30% on average, where our limit for passing is 35%. The 6 vacancies were off by a factor of 1.6 on average (5 too high), and the 12 solutes in cobalt by a factor of 1.6 on average (11 too low). The worst was a magnetic solute, too low by a factor of 4.9 in r²SCAN, but within a quarter in three other functionals. The main method differed from 6 less certain values, among them Ru's only two, by a factor of 2.3 on average. We found no measurement for Rh, Ir or a compound.", "host": {"formula": "MoSi2", "structure": "C11b", "space group": "I4/mmm (139)", "a, b and c in r²SCAN, Å": [3.202, 3.202, 7.819]}, "defects": [{"defect": "B between the sites", "the added resistivity in the dilute limit, in µΩ·cm per at.%, as a mean over directions": {"r²SCAN": 128.0, "PBEsol": 89.1, "RPBE": 102.0, "LAK": 191.0}, "the methods' range, as % of their mean": 80, "that resistivity along each axis, in r²SCAN": {"a": 128.0, "c": 128.0}, "that resistivity from the small cell, in r²SCAN": {"relaxed": 198.0}, "the relaxed defect, in r²SCAN": {"nearest atoms' distances from it, Å (and those of their sites in the perfect crystal)": ["4 Si at 1.99 (1.73)", "4 Mo at 2.48 (2.53)"], "largest move of a host atom, Å": 0.27, "swelling of the crystal at a fixed number of sites, Å³, from the stress": 6.7, "Bader charge, e": -2.33, "host atoms' median Bader charges, e": {"Mo": 0.15, "Si": -0.08}}, "search": {"starts": 7, "of which ended in this form": 3, "next lowest ends, in r²SCAN": [{"eV higher, in the small cell": 1.69, "nearest atoms": {"Mo": 2, "Si": 4}, "shortest distance, Å": 1.91}, {"eV higher, in the small cell": 1.96, "nearest atoms": {"Si": 2, "Mo": 2}, "shortest distance, Å": 1.77}]}, "doubts": ["Some of these results are doubtful; see the notes after them."], "notes_on_the_results": {"doubts": ["Defects add very much in this crystal, as they do in semimetals. The value is only the slope at vanishing concentration, with the pure, cold crystal's Fermi level. A whole at.% would shift and blur the bands, and may add far less, as it may at room temperature.", "The small cell's value is 55% higher, so the large one's may not have converged.", "Its r²SCAN energy of formation is about 0.4 eV lower than in the small cell, and so may not have converged.", "In r²SCAN, PBEsol, RPBE and LAK the program warns that the defect's disturbance fills the supercell."]}}, {"defect": "B beside a vacancy on the Mo site", "the added resistivity in the dilute limit, in µΩ·cm per at.%, as a mean over directions": {"r²SCAN": 147.0, "PBEsol": 136.0, "RPBE": 139.0, "LAK": 162.0}, "the methods' range, as % of their mean": 18, "that resistivity along each axis, in r²SCAN": {"a": 170.0, "c": 100.0}, "that resistivity from the small cell, in r²SCAN": {"relaxed": 150.0, "with the host's atoms left on their sites": 193.0}, "the relaxed defect, in r²SCAN": {"nearest atoms' distances from it, Å (and those of their sites in the perfect crystal)": ["2 Si at 1.95 (1.74)", "1 Si at 2.05 (2.03)", "1 Mo at 2.29 (2.32)"], "largest move of a host atom, Å": 0.22, "distance from the site's middle, Å": 1.38, "swelling of the crystal at a fixed number of sites, Å³, from the stress": 3.3, "Bader charge, e": -1.84, "host atoms' median Bader charges, e": {"Mo": 0.15, "Si": -0.08}}, "search": {"starts": 6, "of which ended in this form": 4, "next lowest ends, in r²SCAN": [{"eV higher, in the small cell": 0.43, "nearest atoms": {"Si": 4}, "shortest distance, Å": 1.96}, {"eV higher, in the small cell": 1.43, "nearest atoms": {"Si": 4}, "shortest distance, Å": 1.91}]}, "doubts": ["Some of these results are doubtful; see the notes after them."], "notes_on_the_results": {"doubts": ["Defects add very much in this crystal, as they do in semimetals. The value is only the slope at vanishing concentration, with the pure, cold crystal's Fermi level. A whole at.% would shift and blur the bands, and may add far less, as it may at room temperature.", "In r²SCAN it's only metastable, since the same atoms are 0.69 eV lower as a pair: B in a hole 2.6 Å from a vacancy on the Mo site."]}}, {"defect": "B on the Si site", "the added resistivity in the dilute limit, in µΩ·cm per at.%, as a mean over directions": {"r²SCAN": 15.7, "PBEsol": 11.7, "RPBE": 13.0, "LAK": 21.3}, "the methods' range, as % of their mean": 62, "that resistivity along each axis, in r²SCAN": {"a": 18.4, "c": 10.2}, "that resistivity from the small cell, in r²SCAN": {"relaxed": 25.4, "with the host's atoms left on their sites": 26.8}, "the relaxed defect, in r²SCAN": {"nearest atoms' distances from it, Å (and those of their sites in the perfect crystal)": ["1 Si at 2.38 (2.43)", "4 Mo at 2.51 (2.54)", "4 Si at 2.61 (2.70)", "1 Mo at 2.77 (2.76)"], "largest move of a host atom, Å": 0.09, "distance from the site's middle, Å": 0.14, "swelling of the crystal at a fixed number of sites, Å³, from the stress": -5.4, "Bader charge, e": -0.55, "host atoms' median Bader charges, e": {"Mo": 0.16, "Si": -0.08}}, "search": {"starts": 6, "of which ended in this form": 5, "next lowest ends, in r²SCAN": [{"eV higher, in the small cell": 4.83, "nearest atoms": {"Si": 3, "Mo": 4}, "shortest distance, Å": 2.02}]}, "doubts": ["Some of these results are doubtful; see the notes after them."], "notes_on_the_results": {"doubts": ["Defects add very much in this crystal, as they do in semimetals. The value is only the slope at vanishing concentration, with the pure, cold crystal's Fermi level. A whole at.% would shift and blur the bands, and may add far less, as it may at room temperature.", "The small cell's value is 62% higher, so the large one's may not have converged.", "In r²SCAN, PBEsol, RPBE and LAK the program warns that the defect's disturbance fills the supercell."]}}], "lower pairs": [{"defect": "B in a hole 2.6 Å from a vacancy on the Mo site", "the added resistivity in the dilute limit, in µΩ·cm per at.%, as a mean over directions": {"r²SCAN": 469.0, "PBEsol": 382.0, "RPBE": 417.0, "LAK": 596.0}, "the methods' range, as % of their mean": 46, "its energy less that of B beside a vacancy on the Mo site, which has the same atoms, eV": {"r²SCAN": -0.69, "PBEsol": -0.55, "RPBE": -0.57}, "that resistivity along each axis, in r²SCAN": {"a": 511.0, "c": 385.0}, "that resistivity from the small cell, in r²SCAN": {"relaxed": 433.0, "with the host's atoms left on their sites": 555.0}, "the relaxed defect, in r²SCAN": {"nearest atoms' distances from it, Å (and those of their sites in the perfect crystal)": ["1 Si at 1.96 (1.66)", "1 Si at 1.97 (1.75)", "2 Si at 1.99 (1.77)", "2 Mo at 2.44 (2.46)"], "largest move of a host atom, Å": 0.3, "distance from the site's middle, Å": 2.62, "swelling of the crystal at a fixed number of sites, Å³, from the stress": 4.6, "Bader charge, e": -2.43, "host atoms' median Bader charges, e": {"Mo": 0.15, "Si": -0.08}}, "search": {"starts": 7, "of which ended in this form": 1, "next lowest ends, in r²SCAN": [{"eV higher, in the large cell": 0.7, "nearest atoms": {"Si": 3, "Mo": 1}, "shortest distance, Å": 1.95}]}, "doubts": ["Some of these results are doubtful; see the notes after them."], "notes_on_the_results": {"doubts": ["Defects add very much in this crystal, as they do in semimetals. The value is only the slope at vanishing concentration, with the pure, cold crystal's Fermi level. A whole at.% would shift and blur the bands, and may add far less, as it may at room temperature."]}}], "where it sits": {"about": "Each place's energy over the lowest one's, in eV, with any host atom that it replaces returned to the crystal. Vibrations are left out, and this doesn't say how much dissolves. The energies depend on the host's chemical potentials, and are given at the two outer bounds, where one of its own point defects costs nothing. A compound that forms a second phase first can stop an eV or more short of either. A functional is left out if those defects lack it, or if in it they would form by themselves. A place that is lowest at both bounds is lowest at any composition, and otherwise these don't settle it.", "at the bound that is rich in Mo": {"between the sites": {"r²SCAN": 2.05, "PBEsol": 2.17, "RPBE": 2.02}, "beside a vacancy on the Mo site": {"r²SCAN": 8.03, "PBEsol": 7.96, "RPBE": 7.39}, "on the Si site": {"r²SCAN": 0.0, "PBEsol": 0.0, "RPBE": 0.0}, "in a hole 2.6 Å from a vacancy on the Mo site": {"r²SCAN": 7.34, "PBEsol": 7.42, "RPBE": 6.82}}, "at the bound that is rich in Si": {"between the sites": {"r²SCAN": 0.61, "PBEsol": 0.51, "RPBE": 0.55}, "beside a vacancy on the Mo site": {"r²SCAN": 0.69, "PBEsol": 0.55, "RPBE": 0.57}, "on the Si site": {"r²SCAN": 1.51, "PBEsol": 1.21, "RPBE": 1.21}, "in a hole 2.6 Å from a vacancy on the Mo site": {"r²SCAN": 0.0, "PBEsol": 0.0, "RPBE": 0.0}}, "halfway between those": {"between the sites": {"r²SCAN": 0.57, "PBEsol": 0.73, "RPBE": 0.68}, "beside a vacancy on the Mo site": {"r²SCAN": 3.61, "PBEsol": 3.65, "RPBE": 3.38}, "on the Si site": {"r²SCAN": 0.0, "PBEsol": 0.0, "RPBE": 0.0}, "in a hole 2.6 Å from a vacancy on the Mo site": {"r²SCAN": 2.92, "PBEsol": 3.1, "RPBE": 2.8}}}, "series": ["The resistivity of B between the sites in conductors for wiring (those whose own defects typically add over 60 µΩ·cm per at.%)", "The resistivity of foreign atoms between the sites of MoSi2", "The resistivity of B in place of an atom in conductors for wiring (those whose own defects typically add over 60 µΩ·cm per at.%)", "The resistivity of foreign atoms on the Mo site of MoSi2", "The resistivity of foreign atoms on the Si site of MoSi2", "The resistivity of B paired with a vacancy or a displaced atom in conductors for wiring (those whose own defects typically add over 60 µΩ·cm per at.%)"], "structures, in r²SCAN": {"crystal": {"primitive vectors, Å": [[0.0, -3.2017, 0.0], [-3.2017, 0.0, 0.0], [1.6009, -1.6009, -3.9094]], "atoms, Å": ["Mo 0 0 0", "Si -1.6009 -1.6009 -1.288", "Si 0 -3.2017 -2.6215"], "supercell, in primitive vectors": [[0, 5, 0], [-5, 0, 0], [-4, 4, 3]]}, "B between the sites": {"place in the crystal, Å": [0.0, -1.601, -1.955], "nearest atoms, from there": ["B 0 0 0", "Si 0 1.862 -0.715", "Si -1.862 0 0.715", "Si 0 -1.862 -0.715", "Si 1.862 0 0.715", "Mo 1.577 0 -1.908", "Mo -1.577 0 -1.908", "Mo 0 -1.577 1.908", "Mo 0 1.577 1.908", "Si 0 1.614 -3.254", "Si 0 -1.614 -3.254", "Si 1.614 0 3.254", "Si -1.614 0 3.254", "Si -1.629 -3.233 0.679", "Si 1.629 -3.233 0.679", "Si -1.629 3.233 0.679", "Si -3.233 1.629 -0.679", "Si 1.629 3.233 0.679", "Si 3.233 1.629 -0.679", "Si -3.233 -1.629 -0.679", "Si 3.233 -1.629 -0.679"]}, "B beside a vacancy on the Mo site": {"place in the crystal, Å": [0.0, 0.0, 0.0], "nearest atoms, from there": ["B 1.053 0 -0.887", "Si -1.545 1.56 1.248", "Si -1.545 -1.56 1.248", "Si 1.553 1.615 1.273", "Si 1.553 -1.615 1.273", "Si -0.008 0 2.614", "Si -1.638 1.637 -1.242", "Si -1.638 -1.637 -1.242", "Si 0.034 0 -2.665", "Si 1.606 1.812 -1.33", "Si 1.606 -1.812 -1.33", "Mo 3.169 0 -0.002", "Mo -3.195 0 0.001", "Mo -0.017 -3.246 0.01", "Mo -0.017 3.246 0.01", "Si -3.202 0 -2.605", "Si 3.2 0 2.614", "Si -3.202 0 2.615", "Si -0.011 3.22 2.623", "Si -0.011 -3.22 2.623", "Si -0.01 3.231 -2.619", "Si -0.01 -3.231 -2.619", "Si 3.235 0 -2.655", "Mo -1.577 1.588 -3.869", "Mo -1.577 -1.588 -3.869"]}, "B on the Si site": {"place in the crystal, Å": [-1.601, -1.601, -1.288], "nearest atoms, from there": ["B 0 0 0.143", "Si 0 0 2.52", "Si 1.541 1.541 -1.296", "Si -1.541 1.541 -1.296", "Si 1.541 -1.541 -1.296", "Si -1.541 -1.541 -1.296", "Mo 1.586 -1.586 1.275", "Mo -1.586 -1.586 1.275", "Mo 1.586 1.586 1.275", "Mo -1.586 1.586 1.275", "Mo 0 0 -2.629", "Si 0 -3.193 -0.002", "Si 0 3.193 -0.002", "Si -3.193 0 -0.002", "Si 3.193 0 -0.002", "Si 0 3.194 2.571", "Si 3.194 0 2.571", "Si -3.194 0 2.571", "Si 0 -3.194 2.571", "Mo 0 3.198 -2.619", "Mo -3.198 0 -2.619", "Mo 3.198 0 -2.619", "Mo 0 -3.198 -2.619"]}, "B in a hole 2.6 Å from a vacancy on the Mo site": {"place of the site that lost its atom, Å": [0.0, 0.0, 0.0], "nearest atoms, from there": ["Si -1.542 1.55 1.267", "Si -1.542 -1.55 1.267", "Si 1.575 1.554 1.265", "Si 1.575 -1.554 1.265", "Si 1.603 1.57 -1.236", "Si 1.603 -1.57 -1.236", "B -1.645 0 -2.037", "Si 0.015 0 2.621", "Si 0.239 0 -2.615", "Si -1.583 1.813 -1.217", "Si -1.583 -1.813 -1.217", "Mo -3.174 0 -0.047", "Mo 0.015 -3.209 0.005", "Mo 0.015 3.209 0.005", "Mo 3.226 0 0.008", "Si -3.205 0 2.606", "Si 0.007 3.206 2.618", "Si 0.007 -3.206 2.618", "Si 3.218 0 2.622", "Si 0.025 3.228 -2.627", "Si 0.025 -3.228 -2.627", "Si 3.244 0 -2.614", "Si -3.498 0 -2.667", "Mo -1.61 1.587 -3.887", "Mo -1.61 -1.587 -3.887", "Mo -1.597 1.595 3.894", "Mo -1.597 -1.595 3.894"]}}, "run_times": ["r²SCAN relaxation of the perfect crystal in our DFT code (3 atoms): 12 s on 8 vCPUs (AMD EPYC).", "r²SCAN relaxations from several starts, without symmetry, in our DFT code, 4 runs (81 to 82 atoms): 901 to 1,330 s each on 16 vCPUs (AMD EPYC, Intel Xeon).", "r²SCAN search for lower electronic states in our DFT code, 4 runs (81 to 82 atoms): 377 to 767 s each on 16 vCPUs (AMD EPYC, Intel Xeon 6975P-C).", "PBEsol stresses of the perfect crystal, for its volume, in our DFT code (3 atoms): 15 s on 8 vCPUs (AMD EPYC).", "PBEsol search for lower electronic states in our DFT code, 4 runs (81 to 82 atoms): 192 to 347 s each on 16 vCPUs (AMD EPYC, Intel Xeon 6975P-C).", "RPBE stresses of the perfect crystal, for its volume, in our DFT code (3 atoms): 17 s on 8 vCPUs (AMD EPYC).", "RPBE search for lower electronic states in our DFT code, 4 runs (81 to 82 atoms): 161 to 643 s each on 16 vCPUs (AMD EPYC, Intel Xeon).", "r²SCAN relaxation in our DFT code, 4 runs (225 to 226 atoms): 232 to 894 s each on 16 vCPUs (AMD EPYC, Intel Xeon 6975P-C).", "r²SCAN residual resistivity in our DFT code, 11 runs (81 to 226 atoms): 118 to 637 s each on 16 vCPUs (AMD EPYC, Intel Xeon).", "PBEsol residual resistivity in our DFT code, 4 runs (225 to 226 atoms): 298 to 474 s each on 16 vCPUs (AMD EPYC).", "RPBE residual resistivity in our DFT code, 4 runs (225 to 226 atoms): 355 to 720 s each on 16 vCPUs (AMD EPYC).", "LAK stresses of the perfect crystal, for its volume, in our DFT code (3 atoms): 19 s on 8 vCPUs (AMD EPYC).", "LAK residual resistivity in our DFT code, 4 runs (225 to 226 atoms): 331 to 584 s each on 16 vCPUs (AMD EPYC).", "r²SCAN single point on the perfect supercell in our DFT code, 2 runs (81 to 225 atoms): 13 to 27 s each on 16 vCPUs (AMD EPYC).", "PBEsol single point on the perfect supercell in our DFT code (225 atoms): 24 s on 16 vCPUs (AMD EPYC).", "RPBE single point on the perfect supercell in our DFT code (225 atoms): 25 s on 16 vCPUs (AMD EPYC).", "r²SCAN stresses of the perfect crystal, for its volume, in our DFT code (3 atoms): 15 s on 8 vCPUs (AMD EPYC)."]}